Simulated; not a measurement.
{"material": "amorphous Ge₃₉Sb₂₅S₂₁Se₁₅", "family": "selector and phase-change alloys", "design": {"base": "Ge", "second": "Se", "second_percent": 15, "third": "S", "third_percent": 21, "fourth": "Sb", "fourth_percent": 25}, "nominal_atomic_percent": {"Ge": 39.0, "S": 21.0, "Sb": 25.0, "Se": 15.0}, "method": "A learned potential (a NEP) cooled 6 melts of about 100 atoms (starting temperature 1200 K) at 0.7 K/ps, under 0.3 GPa, and another, PET-MAD, annealed them. r²SCAN+rVV10 then relaxed each glass's atoms and volume at 0 K. The melts were cooled under a load, which was chosen to bring six trial glasses near their measured densities. So fast a quench leaves more disorder than a real glass has, and the composition may really crystallise or unmix. The cells were relaxed in r²SCAN+rVV10 at one k-point, without spin, first by VASP and then more tightly by our DFT code, which moved a cell's atoms by up to 0.06 Å. The density, the neighbours, the spectrum and HSE06's levels are our DFT code's, of the cells as it left them. The moduli, the formation energy and any dielectric constant are VASP's, of the cells as VASP had left them. A cell counts as relaxed if no force is over 0.15 eV/Å. A learned potential proposes how the ions follow a strain or a field, and directions in which it slides are pinned. That can leave one cell's modulus a fifth too high. The moduli are Voigt's averages, an upper bound. Neighbours are counted within 0.4 Å of the sum of their covalent radii but not across four-membered rings, and their means are over the atoms. The mean bond length averages each kind of bond's median. The formation energy is from the elements' crystals and molecules, whose runs had their own cutoff and k-meshes, with no correction. The electrons' responses are plain r²SCAN's. The spectrum is our DFT code's, of independent electrons on a 2×2×2 mesh, with the empty bands raised by HSE06's shift. Tauc's line is fitted where α is 100,000 to 400,000 per cm. The index is at 1550 nm, from that spectrum alone. The index leaves out the defects' absorption, below the Tauc gap or under 0.25 eV in r²SCAN. A nearly gapless cell's index can be a fifth from the others'. The gap between a cell's HSE06 levels is left out where its gap at Γ in r²SCAN+rVV10 is under 0.25 eV, as such a cell may have a lower state with spin. In plain r²SCAN the mean gap of the cells whose HSE06 gaps are given is 0.46 eV at Γ, but 0.19 eV on the spectrum's mesh, so a gap at Γ can overstate a cell's band gap.", "check_against_measurements": {"summary": "Against measurements on chalcogenide films and glasses, this method's mean error, and its root-mean-square error in a change, were: density 3% low and 4% (32 cases, and 1 with no value); Young's modulus 14% low and 20% (32 cases); index 7% high and 11% (18 cases); dielectric constant κ 4% high and 24% (8 cases, and 2 with no value); Tauc gap 22% low and 29% (27 cases). Over amorphous materials of all sorts, they were 1% high and 2% for 50 bond lengths, and 1% high and 13% for 53 coordination numbers. Between like materials the Tauc gap did no better than predicting no change. There were too few cases to judge dielectric constant κ. No formation energy or thermal conductivity was compared. The check didn't have our DFT code's relaxation, spectra and levels, so the errors with those are untested.", "properties": {"density": {"bar": "met", "least_change_taken_as_resolved": "10%"}, "Young's modulus": {"bar": "missed, with an error in a change of 20%, against a bar of 13% and 44% for predicting no change", "least_change_taken_as_resolved": "22%"}, "refractive index": {"bar": "missed, with an error in a change of 11%, against a bar of 3.5% and 22% for predicting no change", "least_change_taken_as_resolved": "13%"}, "mean bond length": {"bar": "missed, with an error in a change of 2.7% among films, against a bar of 2% and 22% for predicting no change", "least_change_taken_as_resolved": "4%"}, "mean coordination number": {"bar": "missed, with an error in a change of 13% (15% among films), against a bar of 10% and 69% for predicting no change", "least_change_taken_as_resolved": "17%"}}, "failed": {"Tauc gap, between like materials": "an error in a change of 29%, against a bar of 9% and 24% for predicting no change"}}, "density_g_per_cm3": {"mean": 4.796, "standard_error": 0.019, "cells": 6}, "youngs_modulus_gpa": null, "refractive_index": {"mean": 4.138, "standard_error": 0.093, "cells": 6}, "tauc_gap_ev": {"mean": 0.582, "standard_error": 0.069, "cells": 6}, "mean_coordination": {"mean": 3.047, "standard_error": 0.018, "cells": 6}, "mean_bond_length_angstrom": {"mean": 2.524, "standard_error": 0.003, "cells": 6}, "formation_energy_ev_per_atom": {"mean": -0.044, "standard_error": 0.003, "cells": 6}, "reuss_lower_bound_on_youngs_modulus_gpa": null, "neighbours": {"Ge": {"Ge": {"number": 1.282, "median_distance_angstrom": 2.501}, "S": {"number": 0.97, "median_distance_angstrom": 2.288}, "Sb": {"number": 0.846, "median_distance_angstrom": 2.7}, "Se": {"number": 0.675, "median_distance_angstrom": 2.43}}, "S": {"Ge": {"number": 1.802, "median_distance_angstrom": 2.288}, "Sb": {"number": 0.397, "median_distance_angstrom": 2.501}}, "Sb": {"Ge": {"number": 1.32, "median_distance_angstrom": 2.7}, "S": {"number": 0.333, "median_distance_angstrom": 2.501}, "Sb": {"number": 1.16, "median_distance_angstrom": 2.899}, "Se": {"number": 0.293, "median_distance_angstrom": 2.649}}, "Se": {"Ge": {"number": 1.756, "median_distance_angstrom": 2.43}, "Sb": {"number": 0.489, "median_distance_angstrom": 2.649}}}, "spectrum": {"note": "Near and below the gap it includes the defect states that so fast a quench leaves. There one cell's transition can dominate, and so coarse a mesh can exaggerate it. Points that those lowest transitions dominate are left out.", "photon_energy_ev": [0.1, 1.1, 1.6, 2.1, 2.6, 3.1, 3.6], "epsilon_2": [0.0, 5.732, 8.472, 11.135, 12.651, 13.377, 13.461]}, "each_cells_hse06_gap_between_levels_at_gamma_ev": [0.822, null, 0.44, 0.667, 0.756, 0.515], "hse06_shift_of_the_spectrum_ev": 0.278, "each_cells_refractive_index": [4.224, 4.182, 3.752, 4.107, 4.08, 4.471], "notes_on_the_results": {"why_null": "Values of youngs_modulus_gpa and reuss_lower_bound_on_youngs_modulus_gpa that aren't known to be sound are left out.", "remarks": ["Cell 2 gave no response to a field. As VASP had left it, its gap in r²SCAN is under 0.25 eV, which is too narrow for a finite field.", "Cell 3 gave no response to a field. As VASP had left it, its gap in r²SCAN is under 0.25 eV, which is too narrow for a finite field.", "Cell 4 gave no response to a field. As VASP had left it, its ε∞ was very uneven or far too large, as a level in the gap can make it, and is left out.", "HSE06's highest filled and lowest empty levels at Γ may be a defect's.", "HSE06's shift is how much further apart it puts the six levels on each side of the gap, on average, than r²SCAN does.", "Tauc's line is fitted to the cells' mean r²SCAN spectrum of independent electrons, raised by HSE06's shift, where α is 100,000 to 400,000 cm⁻¹.", "The cells that have a spectrum have a mean density of 4.796 g/cm³.", "These cells' mean spectrum absorbs at the index's wavelength (α is about 50,000 cm⁻¹), so that figure is the real part."]}, "run_times": ["melt and quench on a learned NEP in LAMMPS, and an anneal on PET-MAD-S 1.6, 6 runs (98 to 102 atoms): 1,167 to 1,665 s each on 4 vCPUs (AMD EPYC).", "r²SCAN+rVV10 relaxation in our DFT code, 6 runs (98 to 102 atoms): 81 to 177 s each on 8 vCPUs (AMD EPYC, Intel Xeon).", "r²SCAN optical spectrum and HSE06 levels in our DFT code, 6 runs (98 to 102 atoms): 92 to 282 s each on 16 vCPUs (AMD EPYC, Intel Xeon)."]}